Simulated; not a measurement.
{"formula": "RaHg5", "space_group": "P6/mmm", "property": "relaxed structure and formation energy", "method": {"name": "r²SCAN", "program": "dft", "known_error": "On alloys and other crystals with few anions or none in our tests, it missed measured formation enthalpies by 0.05 eV per atom and volumes by 1.5% on average."}, "notes": ["A learned potential took the relaxation's first steps, and DFT finished it. No distortion of lower symmetry was looked for, except any that an order of spins or orbitals brings, so the crystal may be unstable against one.", "The values with spin–orbit coupling rest on a further run, with no atom moved. All the others leave it out.", "The hull is built from a list of measured and predicted phases of these elements, in the same method. Most of those were relaxed by a learned potential and then loosely by DFT, which in a few left the potential's cell as it was.", "The states at the Fermi level are averaged over about 0.1 eV.", "A label such as Hg1 counts that element's sites, in the structure's order.", "The formation energy is relative to bcc Ra and solid Hg.", "Nearly all the compounds of Ra from which the hull is built are copies of like elements' compounds, so a missing competing phase is likelier than usual.", "Radium has no stable isotope, so this crystal is radioactive."], "caution": "Some of these results are doubtful; see the notes after them.", "structure": {"cell": {"a": 5.354, "c": 7.208}, "sites": [["Ra", "1a", 0, 0, 0], ["Hg", "1b", 0, 0, 0.5], ["Hg", "4h", "1/3", "2/3", 0.2829]], "relaxed_in": "r²SCAN", "before_relaxation": {"source": "a guess, made by putting other elements into another crystal's structure, with its cell estimated from like compounds, by learned potentials and a fit to DFT's volumes", "space_group": "C2/m", "cell": {"a": 9.276, "b": 5.347, "c": 7.251, "beta": 93.95}, "sites": [["Ra", "2a", 0, 0, 0], ["Hg", "2c", 0, 0, 0.5], ["Hg", "4i", 0.3212, 0, 0.7164], ["Hg", "4i", 0.3456, 0, 0.2853]]}}, "values": {"formation_energy_eV_per_atom": -0.344, "energy_above_hull_meV_per_atom": 5, "cohesive_energy_eV_per_atom": 0.97, "band_gap_eV": 0.0, "states_at_fermi_level_per_eV_per_atom": 0.35, "unenhanced_sommerfeld_coefficient_mJ_per_K2_per_mol_of_atoms": 0.82, "density_g_per_cm3": 11.4, "volume_Å3_per_atom": 29.82, "magnetic_order": "none", "formation_energy_with_spin_orbit_eV_per_atom": -0.35, "band_gap_with_spin_orbit_eV": 0.0, "states_at_fermi_level_with_spin_orbit_per_eV_per_atom": 0.38, "dimensions_of_bonding": 3, "is_polar": false, "nearest_neighbours_Å": {"Hg–Hg": 3.09, "Ra–Hg": 3.6}, "neighbours": {"Ra": "14 Hg (2 at 3.60 and 12 at 3.70 Å)", "Hg1": "12 Hg at 3.46 Å and 2 Ra at 3.60 Å", "Hg2": "7 Hg (3 at 3.09, 1 at 3.13 and 3 at 3.46 Å) and 3 Ra at 3.70 Å"}, "lowest_mixture_of_other_formulas": [{"formula": "RaHg6", "space_group": "Pnma", "share_of_atoms": 0.583, "formation_energy_eV_per_atom": -0.314, "structure_is_by_analogy": true}, {"formula": "RaHg4", "space_group": "I4/m", "share_of_atoms": 0.417, "formation_energy_eV_per_atom": -0.399, "structure_is_by_analogy": true}], "energy_above_that_mixture_meV_per_atom": 5}, "notes_on_the_results": {"notes": ["The crystal's relaxation began in space group C2/m with 6 atoms in the primitive cell, and ended within 0.03 Å of the higher symmetry of space group P6/mmm.", "Another structure of this formula, one built by analogy with a form of SrHg₅, in space group C2/m, lies 1 meV per atom above the crystal, which counts as a tie, and has nearly the same volume.", "No lower state came from starting with parallel spins."]}, "run_times": {"relaxation_and_ground_state": ["The learned potential PET-MAD, first guess at the structure, which DFT may not use (6 atoms): 7 s on 4 vCPUs (AMD EPYC).", "r²SCAN single point, 4 runs (6 atoms): from 6 s (180 k-points, light settings) to 23 s (180 k-points, spin-polarised, light settings) on 4 vCPUs (AMD EPYC), summing to 60 s.", "r²SCAN relaxation, 3 runs (6 atoms): from 38 s (240 k-points, 11 steps) to 53 s (480 k-points, 9 steps) on 16 vCPUs (AMD EPYC), summing to 2.4 min.", "r²SCAN single point with band energies (6 atoms, 240 k-points, bands at 320 k-points): 11 s on 16 vCPUs (AMD EPYC).", "r²SCAN single point with density of states (6 atoms, 147 k-points, 1,176-point k-mesh for the density of states): 7 s on 16 vCPUs (AMD EPYC).", "r²SCAN+SOC single point with density of states (6 atoms, 147 k-points, 1,176-point k-mesh for the density of states): 81 s on 16 vCPUs (AMD EPYC).", "Together these used 68 vCPU-minutes."]}}